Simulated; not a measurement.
{"formula": "V3O7", "space_group": "Pmmn", "property": "magnetic ordering temperature, exchange couplings and magnons", "method": {"name": "r²SCAN+U+rVV10 (U = 1 eV on V) fit to collinear orders' energies, with a classical Monte Carlo", "program": "The DFT code and UppASD 6.0.2", "known_error": "On oxides and fluorides with a U it was mostly too low, and came within a quarter of the measured ordering temperature for 7 of 9 in our first test but only 1 of 11 in a second, where it gave 0.1 to 2 times the measured one, and it was far too high for a ferromagnetic iodide."}, "notes": ["These values belong to the calculated collinear order, which may well not be the real one, and another order would have others.", "The couplings are from the energies of collinear orders, with the relaxed crystal held. 15 runs were made, in cells of up to 80 atoms. The k-meshes have 24 to 54 points.", "The Curie–Weiss temperature is much rougher than an ordering temperature, and can have the wrong sign where couplings compete.", "A coupling's neighbours are the number of such pairs that an atom of its first site has, on average.", "With the same couplings, quantum spins S would have mean-field and Curie–Weiss temperatures (S + 1)/S times as large as these classical ones.", "With a U the couplings and magnons may still be too strong. Classical spins order too low, which can hide that in the temperature.", "An element's sites are numbered as they come in the structure.", "The remaining notes are on the crystal's structure and ground state.", "r²SCAN+U+rVV10 can choose the wrong magnetic order, or give one to a crystal that really has none.", "A U can give moments to a compound with one d electron that really has none, as it does the metal SrVO₃, and VO₂, whose ions really pair."], "caution": "The crystal's structure or ground state is in some doubt; see the notes after the results.", "values": {"curie_temperature_K": 3.6, "mean_field_temperature_K": 5.1, "curie_weiss_temperature_K": 5.1, "model_keeps_the_order": true, "magnon_bandwidth_meV": 5.8, "spin_wave_stiffness_meV_Å2": 11, "exchange_stiffness_pJ_per_m": 0.04, "mean_spins_with_what_they_induce_μB": {"V1": 1.0}, "chief_couplings": [{"pair": "V1–V1", "distance_Å": 4.2, "neighbours": 2, "J_meV": 0.07}, {"pair": "V1–V1", "distance_Å": 5.39, "neighbours": 2, "J_meV": -0.08}, {"pair": "V1–V1", "distance_Å": 6.06, "neighbours": 4, "J_meV": 0.3}, {"pair": "V1–V1", "distance_Å": 6.78, "neighbours": 4, "J_meV": 0.0}, {"pair": "V1–V1", "distance_Å": 6.83, "neighbours": 4, "J_meV": 0.03}, {"pair": "V1–V1", "distance_Å": 7.92, "neighbours": 4, "J_meV": 0.01}, {"pair": "V1–V1", "distance_Å": 8.39, "neighbours": 2, "J_meV": 0.0}]}, "measured": ["Measured on V3O7 (C2/c): Curie-Weiss temperature 10 K (high-temperature fit, uncertainty 5 K).", "Measured on V3O7 (C2/c): Curie-Weiss temperature 4 K (high-temperature fit).", "Measured on V3O7 (C2/c): Curie-Weiss temperature 4 K."], "structure": {"origin_choice": 2, "cell": {"a": 5.393, "b": 10.659, "c": 4.196}, "sites": [["V", "2a", 0.25, 0.25, 0.119], ["V", "4e", 0.25, 0.5234, 0.8878], ["O", "2a", 0.25, 0.25, 0.4976], ["O", "4e", 0.25, 0.5294, 0.5128], ["O", "8g", 0.0206, 0.1144, 0.9988]], "relaxed_in": "r²SCAN+U+rVV10 (U = 1 eV on V)", "starting_structure": "a calculated one from the Materials Project"}, "ground_state": {"method": "r²SCAN+U+rVV10", "program": "dft", "energy_above_hull_meV_per_atom": 43, "magnetic_order": "ferromagnetic", "kind_of_order_is_decided_in_this_method": false}, "notes_on_the_results": {"notes": ["They are fitted to E = −Σ J e·e over pairs of unit vectors, so a positive J favours parallel spins. There are 7 couplings, out to 8.4 Å, which take in those of longer bonds. The fit misses the energies by 0.00 meV per spin, where those energies span 1.5 meV per spin.", "All of one atom's couplings add up to: V1 +1.32 meV.", "In the model this order is stable against every small turn, so no spiral, canting or other order lies lower.", "The magnons are from linear spin-wave theory without anisotropy. Their stiffness is the geometric mean of three principal values that run from 5.3 to 34 meV Å².", "The remaining notes are on the crystal's structure and ground state.", "The crystal's relaxation began in space group Pnma with 40 atoms in the primitive cell, and ended within 0.03 Å of the higher symmetry of space group Pmmn.", "Another structure of this formula, one from the Materials Project in space group C2/c, lies 36 meV per atom below the crystal.", "The magnetic order is undecided, since the lowest states are too close to rank with confidence."]}, "run_times": {"this_property": ["r²SCAN+U+rVV10 single point, 15 runs (spin-polarised): from 23 s (40 atoms, 54 k-points) to 87 s (80 atoms, 30 k-points) on 16 vCPUs (Intel Xeon), summing to 14 min.", "UppASD, classical Heisenberg Monte Carlo temperature scan with the model's ground state and spin waves (4 spins and 44 couplings per cell, supercells of some thousands of spins): 25 s on 16 vCPUs (AMD EPYC).", "Together these used 3.9 vCPU-hours."]}}